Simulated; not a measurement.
{"formula": "Ag2Br4Cl", "space_group": "C2/m", "property": "Bader charges", "method": {"name": "r²SCAN+rVV10, with Bader's analysis of the density", "program": "our DFT code", "known_error": "In our tests on over 100 crystals, our DFT code's and VASP's mean charges of an element differed by 0.01 e in the median, and by about 0.3 e at most, in perchlorates, where our DFT code's match a calculation with all the electrons."}, "notes": ["Sites are numbered by element in the order of the structure's list, and are given only where an element's atoms differ by 0.05 e or more.", "A Bader charge is not an oxidation state: in a salt it's usually smaller, and in an alloy it also counts how the atoms share the space.", "Our own script averages the atoms' charges, and gives any maximum of the density on a bond between two like atoms of a non-metal or metalloid to those atoms.", "Electrons between the atoms, as in an electride, count as an atom's unless the density has a maximum there."], "caution": "The crystal's structure or ground state is in some doubt; see the notes after the results.", "structure": {"cell": {"a": 13.166, "b": 7.946, "c": 7.85, "beta": 109.96}, "sites": [["Ag", "2a", 0, 0, 0], ["Ag", "2c", 0, 0, 0.5], ["Ag", "4e", 0.25, 0.25, 0], ["Br", "4i", 0.2728, 0, 0.5396], ["Br", "4i", 0.3545, 0, 0.8735], ["Br", "8j", 0.0502, 0.2265, 0.74], ["Cl", "4i", 0.1999, 0, 0.2003]], "relaxed_in": "r²SCAN+rVV10", "starting_structure": "a calculated one from the Alexandria database"}, "values": {"mean_charges_e": {"Ag": 0.62, "Br": -0.2, "Cl": -0.44}, "charges_of_unlike_sites_e": {"Ag1": 0.59, "Ag2": 0.68, "Ag3": 0.61, "Br1": 0.07, "Br2": -0.18, "Br3": -0.35}, "mean_basin_volumes_Å3": {"Ag": 19.0, "Br": 32.3, "Cl": 25.2}}, "ground_state": {"method": "r²SCAN+rVV10", "program": "our DFT code", "energy_above_hull_meV_per_atom": 37, "magnetic_order": "none"}, "notes_on_the_results": {"notes": ["The remaining notes are on the crystal's structure and ground state.", "The crystal's relaxation began in space group P-1 with 14 atoms in the primitive cell, and ended within 0.03 Å of the higher symmetry of space group C2/m.", "By the formula's charges, there are holes on its Ag or its anions, which r²SCAN+rVV10 may spread too far. So the real crystal may have moments or a gap, as most other salts with such holes do in our calculations."]}, "run_times": {"this_property": ["Our DFT code, r²SCAN+rVV10 single point with Bader charges (14 atoms, 280 k-points): 59 s on 16 vCPUs (Intel Xeon)."]}}